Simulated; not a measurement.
{"formula": "CsB5O6(OH)4·2H2O", "space_group": "C2/c", "property": "spin–orbit splittings at the band edges", "method": {"name": "r²SCAN with spin–orbit coupling", "program": "dft", "known_error": "In our tests on 11 semiconductors with no atom heavier than tellurium, r²SCAN's split-off energies were typically 5% under the measured ones (in Carrier and Wei, arXiv:cond-mat/0403409), while its gaps are usually too narrow, and its spin splittings have had only one test against measurement (Sakano et al., arXiv:1205.3005)."}, "notes": ["The bands, and so the gap, were made self-consistent with spin–orbit coupling, with no atom moved.", "The crystal has an inversion, which with time reversal keeps every level twofold, so no band's spins are split.", "The remaining notes are on the crystal's structure and ground state.", "The gap in r²SCAN+rVV10 is typically 20 to 30% too narrow, by our tests."], "values": {"r²SCAN_gap_without_the_coupling_eV": 6.46, "r²SCAN_gap_with_the_coupling_eV": 6.46, "valence_top_at": "Γ", "conduction_bottom_at": "Γ", "valence_spin_splitting_meV": 0, "valence_spin_splitting_coefficient_α_eV_Å": 0, "conduction_spin_splitting_meV": 0, "conduction_spin_splitting_coefficient_α_eV_Å": 0}, "structure": {"cell": {"a": 7.88, "b": 11.995, "c": 11.721, "beta": 93.92}, "sites": [["Cs", "4e", 0, 0.2203, 0.25], ["H", "8f", 0.1995, 0.0766, 0.5194], ["H", "8f", 0.1845, 0.516, 0.2477], ["H", "8f", 0.2235, 0.4426, 0.0686], ["H", "8f", 0.2044, 0.0946, 0.7438], ["B", "4e", 0, 0.7193, 0.25], ["B", "8f", 0.0697, 0.2138, 0.5569], ["B", "8f", 0.1282, 0.3633, 0.9309], ["O", "8f", 0.0362, 0.2932, 0.9963], ["O", "8f", 0.0904, 0.2083, 0.6731], ["O", "8f", 0.1227, 0.3535, 0.815], ["O", "8f", 0.1459, 0.1435, 0.4858], ["O", "8f", 0.2285, 0.4427, 0.9839], ["O", "8f", 0.2137, 0.4481, 0.2074]], "relaxed_in": "r²SCAN+rVV10", "starting_structure": "a measured one from the Crystallography Open Database"}, "ground_state": {"method": "r²SCAN+rVV10", "program": "dft", "energy_above_hull_meV_per_atom": 2, "magnetic_order": "none"}, "notes_on_the_results": {"notes": ["Without the coupling, neither edge is a threefold level that lies clear of the other bands, so no split-off energy is given.", "The remaining notes are on the crystal's structure and ground state.", "Its volume ends 6% smaller than in the measured structure from which it began. The calculation leaves out thermal and zero-point expansion."]}, "run_times": {"this_property": ["r²SCAN single point, 2 runs (52 atoms): 7 s (18 k-points) and 22 s (96 k-points) on 16 vCPUs (AMD EPYC).", "r²SCAN single point with band energies, 2 runs (52 atoms, 18 k-points): 12 s (bands at 5 k-points) and 20 s (bands at 55 k-points) on 16 vCPUs.", "r²SCAN+SOC single point with band energies (52 atoms, 18 k-points, with a search for the band edges over many further k-points): 27 s on 16 vCPUs (AMD EPYC).", "Together these used 23 vCPU-minutes."]}}